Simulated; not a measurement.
{"formula": "ZrTi2NiPd3As4", "space_group": "Pm", "property": "Bader charges", "method": {"name": "r²SCAN, with Bader's analysis of the density", "program": "our DFT code", "known_error": "In our tests on over 100 crystals, our DFT code's and VASP's mean charges of an element differed by 0.01 e in the median, and by about 0.3 e at most, in perchlorates, where our DFT code's match a calculation with all the electrons."}, "notes": ["Sites are numbered by element in the order of the structure's list, and are given only where an element's atoms differ by 0.05 e or more.", "A Bader charge is not an oxidation state: in a salt it's usually smaller, and in an alloy it also counts how the atoms share the space.", "Our own script averages the atoms' charges, and gives any maximum of the density on a bond between two like atoms of a non-metal or metalloid to those atoms.", "Electrons between the atoms, as in an electride, count as an atom's unless the density has a maximum there."], "structure": {"cell": {"a": 6.495, "b": 3.809, "c": 7.482, "beta": 89.9}, "sites": [["Zr", "1a", 0, 0, 0], ["Ti", "1a", 0.4955, 0, 0.1336], ["Ti", "1b", 0.5714, 0.5, 0.5068], ["Ni", "1b", 0.6703, 0.5, 0.8768], ["Pd", "1a", 0.4124, 0, 0.7593], ["Pd", "1a", 0.8841, 0, 0.3837], ["Pd", "1b", 0.1835, 0.5, 0.2658], ["As", "1a", 0.3011, 0, 0.4457], ["As", "1a", 0.7964, 0, 0.7009], ["As", "1b", 0.2924, 0.5, 0.9436], ["As", "1b", 0.7661, 0.5, 0.185]], "relaxed_in": "r²SCAN", "starting_structure": "a calculated one from the Open Quantum Materials Database"}, "values": {"mean_charges_e": {"Zr": 1.65, "Ti": 1.48, "Ni": -0.14, "Pd": -0.43, "As": -0.8}, "charges_of_unlike_sites_e": {"Ti1": 1.45, "Ti2": 1.51, "Pd1": -0.44, "Pd2": -0.38, "Pd3": -0.46, "As1": -0.67, "As2": -0.63, "As3": -0.84, "As4": -1.05}, "mean_basin_volumes_Å3": {"Zr": 13.9, "Ti": 10.6, "Ni": 13.0, "Pd": 18.2, "As": 20.6}}, "ground_state": {"method": "r²SCAN", "program": "our DFT code", "energy_above_hull_meV_per_atom": 32, "magnetic_order": "none"}, "run_times": {"this_property": ["Our DFT code, r²SCAN single point with Bader charges (11 atoms, 480 k-points): 43 s on 16 vCPUs (Intel Xeon)."]}}